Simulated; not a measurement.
{"formula": "TlAgF5", "space_group": "Immm", "property": "magnetic ground state among collinear orders", "method": {"name": "r²SCAN", "program": "dft", "known_error": "On insulators without a U in our tests, it told rightly whether a magnet has a net moment or is an antiferromagnet in 124 of 135, missed measured ordered moments by 0.4 μB on average, and gave an order to 9 of 22 that really have none. Its competing phases and elements may have used any of our builds. Put on one zero, their energies agreed within 0.13 meV per atom in nine of ten, but about one magnetic run in fifty ended in another state."}, "notes": ["The moments are spins alone, and a site's is that within a sphere whose radius is about 0.4 of its atom's shortest bond.", "A label such as F3 counts that element's sites, in the structure's order.", "The values with spin–orbit coupling rest on a further run, with no atom moved and the spins started along c. All the others leave it out."], "caution": "Some of these results are doubtful; see the notes after them.", "values": {"magnetic_order": "antiferromagnetic", "kind_of_order_is_decided_in_this_method": true, "net_moment_μB_per_formula_unit": 0.0, "site_moments_μB": {"Ag": [0.51, -0.51], "F3": [0.09, -0.09]}, "with_spin_orbit": {"sizes_of_spin_moments_μB": {"Ag": 0.5}}, "without_it_on_the_same_k_points": {"sizes_of_spin_moments_μB": {"Ag": 0.51}}, "list_of_orders": [{"order": "the ground state's order (spins opposed in all of the Ag–Ag pairs at 4.24 Å, half at 5.79 Å and none at 6.75 Å)", "energy_meV_per_magnetic_atom": -36}, {"order": "spins opposed in all of the Ag–Ag pairs at 4.24 Å, half at 5.79 Å and all at 6.75 Å", "energy_meV_per_magnetic_atom": -35}, {"order": "spins opposed in none of the Ag–Ag pairs at 4.24 Å, all at 5.79 Å and none at 6.75 Å", "energy_meV_per_magnetic_atom": -17.2}, {"order": "spins opposed in none of the Ag–Ag pairs at 4.24 Å, half at 5.79 Å and all at 6.75 Å", "energy_meV_per_magnetic_atom": -10.9}, {"order": "parallel spins", "energy_meV_per_magnetic_atom": 0}]}, "structure": {"cell": {"a": 4.243, "b": 6.747, "c": 8.41}, "sites": [["Tl", "2a", 0, 0, 0], ["Ag", "2c", 0.5, 0.5, 0], ["F", "2b", 0, 0.5, 0.5], ["F", "4g", 0, 0.3134, 0], ["F", "4i", 0, 0, 0.2611]], "relaxed_in": "r²SCAN", "starting_structure": "a calculated one from the Alexandria database"}, "ground_state": {"method": "r²SCAN", "program": "dft", "energy_above_hull_meV_per_atom": 103}, "notes_on_the_results": {"notes": ["By their coarse meshes of k-points, the list's energies can be several meV off.", "Spins are opposed in all of the Ag–Ag pairs at 4.24 Å and in half at 5.79 Å. The spins form alternating (101) layers, 3.8 Å apart.", "This is the lowest state found from six collinear starts. The list's distances and energies, per Ag, are from rougher runs with fewer k-points, on the structure relaxed from parallel spins. With the full k-points, and relaxed only where that promised a gain, this state lies 36 meV per Ag below parallel spins. Relaxing this order promised next to no gain, so its structure is the one to which the parallel start relaxed. The list leaves out the state without moments, which lies at +119. In the list, the state at 0 is a metal.", "Without a U, the gap in r²SCAN of a compound with moments on an open d shell can be several times too narrow."]}}